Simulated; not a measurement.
{"formula": "LiAg3Mn2O6", "space_group": "C2/m", "property": "orbital make-up of the electronic states", "method": {"name": "r²SCAN+U (U = 1.7 eV on Mn), with Löwdin's projections of the states", "program": "our DFT code", "known_error": "In our tests on eleven compounds of Cr to Ni, VASP's U, which acts on other orbitals than our DFT code's, gave the d states 1 to 9 points more of the valence edge, in one made the lowest empty state another band's, and moved the d states' centre up by up to 0.4 eV and the anion's p down by up to 0.6 in the five where those were compared, while another choice of orbitals often changes a share by 10 to 60% of itself."}, "notes": ["Our DFT code projects the states on free atoms' orbitals, made orthogonal by Löwdin's method, and our own script averages over energy, so counts and shares are approximate.", "A shell's centre is the mean energy of the middle 80% of its filled states, over all its element's atoms, and its marks are the means around their 10% and 90% points. Its count includes its share of the bonds, so a formally empty shell has one too.", "What a shell has below the lowest energy that is counted, as in the 2s bands of N, O and F, is left out, so its count can be short.", "Energies are from the valence-band top, and states are counted down to −12 eV. A shell may have gaps between its marks, so its centre is a mean and needn't be a level. Weight in a distant band can pull a mark far out, and the centre too.", "The U lowers the filled states of the shell that it acts on and raises the empty ones, so these figures depend on its size.", "The shares of the highest filled and the lowest empty state are means over any states that are degenerate with them. Those within 0.3 eV can differ, since a flatter band nearby can outweigh that state.", "The rest of the states lies in shells that aren't named, such as most elements' outer s, or in no orbital, as between the atoms. Most metals' empty p shells aren't projected on, so their neighbours' counts and shares take in part of that weight.", "The remaining notes are on the crystal's structure and ground state.", "In our tests on oxides, the gap in r²SCAN with a U missed measured ones by 0.5 eV on average, and was about as often too wide as too narrow.", "r²SCAN+U can choose the wrong magnetic order, or give one to a crystal that really has none."], "values": {"filled_shells": {"Ag 4d": {"electrons_per_atom": 9.7, "centre_eV": -3.32, "lower_mark_eV": -5.0, "upper_mark_eV": -1.4}, "Mn 3d": {"electrons_per_atom": 4.8, "centre_eV": -4.2, "lower_mark_eV": -6.3, "upper_mark_eV": -1.6}, "O 2p": {"electrons_per_atom": 5.0, "centre_eV": -3.32, "lower_mark_eV": -5.9, "upper_mark_eV": -1.0}}, "shares_within_0.3_eV_of_the_valence_band_top_percent": {"Ag 4d": 47, "O 2p": 38, "Mn 3d": 6, "the rest": 8}, "shares_within_0.3_eV_of_the_conduction_band_bottom_percent": {"Mn 3d": 48, "O 2p": 20, "Ag 4d": 3, "the rest": 29}, "shares_of_the_highest_filled_state_percent": {"Ag 4d": 54, "O 2p": 38, "Mn 3d": 1, "the rest": 7}, "shares_of_the_lowest_empty_state_percent": {"Mn 3d": 50, "O 2p": 14, "Ag 4d": 2, "the rest": 34}}, "structure": {"cell": {"a": 5.062, "b": 8.758, "c": 6.388, "beta": 105.38}, "sites": [["Li", "2a", 0, 0, 0], ["Ag", "2d", 0, 0.5, 0.5], ["Ag", "4h", 0, 0.1688, 0.5], ["Mn", "4g", 0, 0.3333, 0], ["O", "4i", 0.4132, 0, 0.1627], ["O", "8j", 0.1248, 0.1784, 0.838]], "relaxed_in": "r²SCAN+U (U = 1.7 eV on Mn)", "starting_structure": "a calculated one, made by putting other elements into a structure from the Materials Project or the Crystallography Open Database and relaxing it with the learned potential PET-OMat"}, "ground_state": {"method": "r²SCAN+U", "program": "our DFT code", "energy_above_hull_meV_per_atom": 0, "magnetic_order": "antiferromagnetic"}, "run_times": {"this_property": ["Our DFT code, r²SCAN+U single point with density of states (24 atoms, 108 k-points, 845-point k-mesh for the density of states, spin-polarised): 75 s on 16 vCPUs (Intel Xeon)."]}}